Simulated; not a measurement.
{"formula": "Fr2Zn3F8", "space_group": "C2/m", "property": "electric field gradients and quadrupole couplings", "method": {"name": "r²SCAN", "program": "dft", "known_error": "In our tests on 74 crystals, 83 quadrupole couplings of various elements lay typically 10% from the measured ones, and within 25% four times in five, though small ones can be far off."}, "notes": ["The gradients are for atoms at rest. Vzz is the tensor's principal value of largest size. A coupling is the size of eQVzz/h, for the isotope's tabulated quadrupole moment Q (Stone, IAEA, INDC(NDS)-0833, 2021). A site's number counts its element's sites in the structure's order.", "We haven't compared a gradient at Fr with measurement, so the known error doesn't cover it.", "The values leave out spin–orbit coupling.", "The remaining notes are on the crystal's structure and ground state.", "Nearly all the compounds of Fr from which the hull is built are copies of like elements' compounds, so a missing competing phase is likelier than usual.", "The gap of a halide in r²SCAN is typically 25 to 35% too narrow, by our tests."], "caution": "Some of these results are doubtful; see the notes after them.", "values": {"sites": {"Fr": {"Vzz_1e21_V_per_m2": -40.3, "asymmetry": 0.34}, "Zn1": {"Vzz_1e21_V_per_m2": 4.97, "asymmetry": 0.45, "Vzz_axis": "at 79° to its shortest bond (to F)", "isotope": "67Zn", "quadrupole_coupling_size_MHz": 14.7, "highest_NQR_line_MHz": 4.24}, "Zn2": {"Vzz_1e21_V_per_m2": 3.98, "asymmetry": 0.81, "Vzz_axis": "at 85° to its shortest bond (to F)", "isotope": "67Zn", "quadrupole_coupling_size_MHz": 11.7, "highest_NQR_line_MHz": 3.21}, "F1": {"Vzz_1e21_V_per_m2": -3.09, "asymmetry": 0.09}, "F2": {"Vzz_1e21_V_per_m2": -6.03, "asymmetry": 0.86}, "F3": {"Vzz_1e21_V_per_m2": -6.23, "asymmetry": 0.91}}}, "structure": {"cell": {"a": 14.215, "b": 6.395, "c": 5.462, "beta": 108.36}, "sites": [["Fr", "4i", 0.2763, 0, 0.8128], ["Zn", "2a", 0, 0, 0], ["Zn", "4h", 0, 0.2571, 0.5], ["F", "4i", 0.0799, 0, 0.3957], ["F", "4i", 0.409, 0, 0.5093], ["F", "8j", 0.0758, 0.2153, 0.871]], "relaxed_in": "r²SCAN", "starting_structure": "a guess, made by putting other elements into another crystal's structure, with its cell estimated from like compounds, by learned potentials and a fit to DFT's volumes"}, "ground_state": {"method": "r²SCAN", "program": "dft", "energy_above_hull_meV_per_atom": 36, "magnetic_order": "none"}, "notes_on_the_results": {"notes": ["Where the asymmetry is near 1, Vzz's sign and axis say little."]}, "run_times": {"this_property": ["r²SCAN single point with electric field gradients (13 atoms, 160 k-points): 28 s on 4 vCPUs (Intel Xeon)."]}}